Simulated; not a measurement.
{"formula": "HfAgB", "space_group": "P-3m1", "property": "Bader charges", "method": {"name": "r²SCAN, with Bader's analysis of the density", "program": "our DFT code", "known_error": "In our tests on over 100 crystals, our DFT code's and VASP's mean charges of an element differed by 0.01 e in the median, and by about 0.3 e at most, in perchlorates, where our DFT code's match a calculation with all the electrons."}, "notes": ["A Bader charge is not an oxidation state: in a salt it's usually smaller, and in an alloy it also counts how the atoms share the space.", "Our own script averages the atoms' charges, and gives any maximum of the density on a bond between two like atoms of a non-metal or metalloid to those atoms.", "Electrons between the atoms, as in an electride, count as an atom's unless the density has a maximum there.", "The values leave out spin–orbit coupling."], "values": {"mean_charges_e": {"Hf": 1.4, "Ag": -0.45, "B": -0.95}, "mean_basin_volumes_Å3": {"Hf": 14.2, "Ag": 20.8, "B": 9.2}}, "structure": {"cell": {"a": 3.134, "c": 10.378}, "sites": [["Hf", "2c", 0, 0, 0.1634], ["Ag", "2d", "1/3", "2/3", 0.3907], ["B", "2d", "1/3", "2/3", 0.9989]], "relaxed_in": "r²SCAN", "starting_structure": "a calculated one from the Alexandria database"}, "ground_state": {"method": "r²SCAN", "program": "our DFT code", "energy_above_hull_meV_per_atom": 85, "magnetic_order": "none"}, "run_times": {"this_property": ["Our DFT code, r²SCAN single point with Bader charges (6 atoms, 1,215 k-points): 26 s on 4 vCPUs (Intel Xeon)."]}}